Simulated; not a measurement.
{"conductor": "Ni2Al3 (D513)", "space_group": "P-3m1 (164)", "shape": "a free-standing wire along [10-10]", "atoms_in_the_bare_cut's_repeat": "Al5Ni4", "nominal_diameter_nm_at_r²SCAN's_lattice": 0.47, "series": ["The wires of Ni2Al3 (D513) along [10-10]"], "about": "The ballistic conductance counts the channels that are open along the current, with the atoms at rest. It's the most that this perfect periodic structure could pass, with ideal contacts, and isn't a resistivity: a real line conducts far less once it's longer than a mean free path, and roughness can scatter its surface's states most.", "method": "Plane-wave PAW DFT in VASP, in r²SCAN, PBEsol and RPBE, at 450 eV, with the datasets Al and Ni, about 11 Å of vacuum and no dipole correction. The structure is r²SCAN's, and in PBEsol and RPBE it's scaled evenly to that method's own bulk volume, without being relaxed again. The self-consistent run, which gives the work function, has a Gaussian smearing of 0.06 eV, and k-points that span 60 Å or more. In its fixed potential we took the bands and their slopes at 40 k-points in r²SCAN, on a mesh that is 4 times as fine near the Fermi level. Our own script then continued each level linearly across its cell of that mesh, found the chemical potential at 300 K, and averaged the number of open channels over the electrons' energies. The bulk's values are calculated likewise, along the same direction. The nominal diameter and cross-section are those of a cylinder that holds the conductor's atoms at the bulk's mean volume for an atom. The excess energy is at 0 K, over as much of the bulk crystal as its atoms make, with the rest as Ni metal. That is a lower bound, as the conductor may form a richer compound before it can stand beside that element. 1 fΩ m² is 10⁻¹⁵ Ω m², and one quantum is 77.5 µS.", "structure_found_by": "Of the round cuts of about this diameter through the crystal, we took the one that breaks the fewest bonds for its girth and keeps near the formula, by a count of bonds and not by DFT. It keeps r²SCAN's bulk lattice along its axis, in the shortest repeat. PBEsol relaxed all its atoms, both as cut and from a shaken start with no symmetry. The shaken one ended no lower, to within 5 meV, so r²SCAN then relaxed the other. Longer repeats and other packings weren't searched, so it needn't be the lowest form, and a real wire might reconstruct or break up. r²SCAN's relaxation has 0.1 eV of smearing, and k-points that span 80 Å or more. With those it also tried a start with parallel moments and one with mixed signs. The cell is 0.009 eV lower with moments, so it was relaxed again with them, and the other methods start from those. Each method's final run also started from larger moments, whose state is taken, with no further relaxation, if it's over 3 meV lower. r²SCAN was also searched again with its final run's settings, from parallel and mixed moments, and the lowest settled state is taken if it's over 3 meV lower, in that method alone and with no further relaxation. Another magnetic order may be lower still.", "tests": "Our sums gave free electrons' exact conductance within 1% in one, two and three dimensions, but they can miscount at a node or a small gap, usually upwards, unless the mesh there is very fine. Several metals' bulk conductances are within about 1% of those that a second code, our DFT code, gave by another method, and CoSi's and CuAl2's within 3%. A finer mesh moved most tested bulks' by at most about 1%. In six wires, of Cu, Ru, Mo, NiAl, CoSi and NbAs, a cutoff of 600 eV, 5 Å more vacuum or denser k-points in the self-consistent run moved r²SCAN's conductance by at most 1.3%, its excess energy by 0.2% and its work function by 0.09 eV (2%). Two other settings matter more. ", "lab_check": "The conductance hasn't been checked against measurements. The work functions missed our check, on 24 clean faces of ten elements, in films of 1.5 nm or more, against Derry, Kern and Worth's recommended values (as arXiv:1902.07811 quotes them). On average r²SCAN's were 0.28 eV (5.9%) off, PBEsol's 0.20 eV (4.2%) and RPBE's 0.41 eV (8.7%), mostly too low, where our mark was 5%. Their changes between faces were 38 to 43% off, against a mark of 35%, though about 89% had the right sign.", "doubts": ["Some of these results are doubtful; see the notes after them."], "results": {"r²SCAN": {"ballistic_conductance_along": {"[10-10]": {"in_quanta_of_2e2_over_h": 1.59, "per_area_of_the_cross_section_per_fOhm_m2": 0.704, "the_bulk's_per_fOhm_m2": 0.575, "over_the_bulk's": 1.22, "quanta_with_the_chemical_potential_shifted_by_eV": {"-0.2": 2.37, "-0.1": 2.05, "+0.1": 2.66, "+0.2": 2.96}, "percent_in_the_up_spin": 46, "conductivity_over_the_bulk's_if_all_states_had_one_lifetime": 0.826}}, "density_of_states_at_the_chemical_potential_per_eV_and_atom_of_the_conductor": 0.438, "the_bulk's_density_of_states": 0.245, "work_function_eV": 4.23, "excess_energy_eV_per_atom": 1.487, "excess_energy_per_nominal_surface_J_m2": 2.09, "moments_in_the_atoms'_spheres_muB": {"least": 0.0, "most": 0.15, "sum": 0.5}}, "PBEsol": {"lengths_scaled_by": 1.0001, "ballistic_conductance_along": {"[10-10]": {"in_quanta_of_2e2_over_h": 3.14, "per_area_of_the_cross_section_per_fOhm_m2": 1.39, "the_bulk's_per_fOhm_m2": 0.605, "over_the_bulk's": 2.3, "quanta_with_the_chemical_potential_shifted_by_eV": {"-0.2": 2.06, "-0.1": 2.67, "+0.1": 2.36, "+0.2": 2.08}, "conductivity_over_the_bulk's_if_all_states_had_one_lifetime": 1.46}}, "density_of_states_at_the_chemical_potential_per_eV_and_atom_of_the_conductor": 0.784, "the_bulk's_density_of_states": 0.273, "work_function_eV": 4.21, "excess_energy_eV_per_atom": 1.486, "excess_energy_per_nominal_surface_J_m2": 2.08, "moments_in_the_atoms'_spheres_muB": "none"}, "RPBE": {"lengths_scaled_by": 1.017, "ballistic_conductance_along": {"[10-10]": {"in_quanta_of_2e2_over_h": 3.42, "per_area_of_the_cross_section_per_fOhm_m2": 1.46, "the_bulk's_per_fOhm_m2": 0.584, "over_the_bulk's": 2.5, "quanta_with_the_chemical_potential_shifted_by_eV": {"-0.2": 1.99, "-0.1": 2.36, "+0.1": 2.3, "+0.2": 2.34}, "conductivity_over_the_bulk's_if_all_states_had_one_lifetime": 1.61}}, "density_of_states_at_the_chemical_potential_per_eV_and_atom_of_the_conductor": 0.892, "the_bulk's_density_of_states": 0.286, "work_function_eV": 4.09, "excess_energy_eV_per_atom": 1.222, "excess_energy_per_nominal_surface_J_m2": 1.66, "moments_in_the_atoms'_spheres_muB": "none"}}, "agreement_on_the_conductance_per_area": {"[10-10]": {"range_across_methods_as_percent_of_their_mean": 64, "it_is": "above the bulk's in every method"}}, "inside_the_wire": {"about": "In r²SCAN. The shares of the conductance along [10-10] weigh each state by its projections on the atoms' spheres, which favour d orbitals.", "a_bond_joins_atoms_of_the_ideal_cut_within_A": 2.91, "percent_of_the_bulk's_bonds_lost": 47, "mean_change_in_a_bond's_length_percent": 0.5, "widest_distance_across_between_nuclei_A": 3.3, "percent_of_atoms_that_lost_a_bond": 100, "percent_of_the_conductance_on_those": 100}, "structure_in_r²SCAN": {"repeat_A": [[6.9292, 0.0, 0.0]], "currents'_directions": {"[10-10]": [1.0, 0.0, 0.0]}, "atoms_A": [["Ni", 4.25, 3.35, 7.567], ["Al", 0.278, 3.186, 5.06], ["Ni", 2.419, 2.921, 5.953], ["Al", 2.056, 3.515, 8.257], ["Ni", 1.025, 4.786, 6.589], ["Al", 3.34, 5.054, 6.243], ["Ni", 5.653, 4.644, 6.081], ["Al", 6.392, 4.036, 8.207], ["Al", 4.614, 2.707, 5.278]], "their_moments_muB": [0.06, 0.01, 0.06, 0.02, 0.13, 0.0, 0.13, 0.01, 0.02]}, "notes_on_the_results": {"doubts": ["An atom moved by 1.4 Å from the ideal cut, so this has partly rebuilt itself, and may no longer have the named faces or the crystal's packing.", "It has moments in r²SCAN, unlike the bulk in these runs. r²SCAN tends to overestimate a metal's moments, so they may be too large or spurious.", "The methods differ by over half on the largest moment, which is part of their spread.", "Its moments gain only 9 meV, on few k-points, and weren't checked on denser ones, which removed some such gains in other wires.", "In r²SCAN the conductance changes by over half within 0.1 eV of the chemical potential, so a small error in the levels would move it much."]}, "run_times": ["r²SCAN relaxation of a bulk crystal, in VASP, 4 runs (1 to 5 atoms): 54 to 247 s each on 16 vCPUs (AMD EPYC, Intel Xeon).", "r²SCAN bands of a bulk crystal, in VASP (5 atoms): 416 s on 32 vCPUs (AMD EPYC).", "PBEsol relaxation of a bulk crystal, in VASP, 4 runs (1 to 5 atoms): 11 to 65 s each on 16 vCPUs (AMD EPYC, Intel Xeon).", "PBEsol bands of a bulk crystal, in VASP (5 atoms): 139 s on 32 vCPUs (AMD EPYC).", "RPBE relaxation of a bulk crystal, in VASP, 4 runs (1 to 5 atoms): 16 to 54 s each on 16 vCPUs (AMD EPYC, Intel Xeon).", "RPBE bands of a bulk crystal, in VASP (5 atoms): 192 s on 32 vCPUs (AMD EPYC).", "PBEsol relaxation of a wire, in VASP, which ended unfinished, 2 runs (9 atoms): 178 to 194 s each on 32 vCPUs (AMD EPYC).", "PBEsol relaxation of a wire, in VASP, 2 runs (9 atoms): 129 to 211 s each on 32 vCPUs (AMD EPYC).", "r²SCAN relaxation of a wire, in VASP, 2 runs (9 atoms): 142 to 145 s each on 32 vCPUs (Intel Xeon).", "r²SCAN single point of a wire, in VASP, 5 runs (9 atoms): 115 to 237 s each on 32 vCPUs (AMD EPYC).", "r²SCAN relaxation of a wire, in VASP, which ended unfinished (9 atoms): 217 s on 32 vCPUs (Intel Xeon).", "r²SCAN bands of a wire, in VASP (9 atoms): 752 s on 32 vCPUs (Intel Xeon).", "r²SCAN single point of a bulk crystal, in VASP, 2 runs (1 to 5 atoms): 51 to 708 s each on 16 vCPUs (AMD EPYC).", "PBEsol bands of a wire, in VASP (9 atoms): 309 s on 32 vCPUs (Intel Xeon).", "PBEsol single point of a wire, in VASP (9 atoms): 73 s on 32 vCPUs (AMD EPYC).", "PBEsol single point of a bulk crystal, in VASP, 2 runs (1 to 5 atoms): 25 to 125 s each on 16 vCPUs (AMD EPYC, Intel Xeon).", "RPBE bands of a wire, in VASP (9 atoms): 286 s on 32 vCPUs (Intel Xeon).", "RPBE single point of a wire, in VASP (9 atoms): 62 s on 32 vCPUs (AMD EPYC).", "RPBE single point of a bulk crystal, in VASP, 2 runs (1 to 5 atoms): 23 to 234 s each on 16 vCPUs (AMD EPYC, Intel Xeon)."]}